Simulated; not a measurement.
{"formula": "Ca2MgFeSi4O12", "space_group": "C2", "property": "electric field gradients and quadrupole couplings", "method": {"name": "r²SCAN+U (U = 2.5 eV on Fe)", "program": "dft", "known_error": "In our tests on 74 crystals, none a known magnet or with a U, 83 quadrupole couplings lay typically 10% from the measured ones, but small ones can be far off, and in four salts with nearly degenerate d orbitals Fe's Mössbauer splittings were mostly 1.6 to 3 times too large."}, "notes": ["The gradients are for atoms at rest. Vzz is the tensor's principal value of largest size. A coupling is the size of eQVzz/h, for the isotope's tabulated quadrupole moment Q (Stone, IAEA, INDC(NDS)-0833, 2021). A site's number counts its element's sites in the structure's order.", "The gradients are those of the magnetic state, whose order, uneven filling of the orbitals or slight distortion can give a site a gradient or an asymmetry that the structure's symmetry forbids. Where it makes a site's atoms differ, the largest is given. An NQR line leaves out the hyperfine field of that order, which would split it.", "The remaining notes are on the crystal's structure and ground state.", "In our tests on oxides, the gap in r²SCAN with a U missed measured ones by 0.5 eV on average, and was about as often too wide as too narrow.", "r²SCAN+U can choose the wrong magnetic order, or give one to a crystal that really has none."], "caution": "The crystal's structure or ground state is in some doubt; see the notes after the results.", "values": {"sites": {"Ca1": {"Vzz_1e21_V_per_m2": 4.12, "asymmetry": 0.78, "isotope": "43Ca", "quadrupole_coupling_size_MHz": 4.07, "highest_NQR_line_MHz": 0.815}, "Ca2": {"Vzz_1e21_V_per_m2": 4.17, "asymmetry": 0.75, "isotope": "43Ca", "quadrupole_coupling_size_MHz": 4.12, "highest_NQR_line_MHz": 0.829}, "Mg": {"Vzz_1e21_V_per_m2": 0.44, "asymmetry": 0.25, "Vzz_axis": "at 51° to its shortest bond (to O)", "isotope": "25Mg", "quadrupole_coupling_size_MHz": 2.13, "highest_NQR_line_MHz": 0.632}, "Fe": {"Vzz_1e21_V_per_m2": 20.0, "asymmetry": 0.14}, "Si1": {"Vzz_1e21_V_per_m2": -4.9, "asymmetry": 0.46}, "Si2": {"Vzz_1e21_V_per_m2": -4.45, "asymmetry": 0.51}, "O1": {"Vzz_1e21_V_per_m2": 5.02, "asymmetry": 0.43, "isotope": "17O", "quadrupole_coupling_size_MHz": 3.11, "highest_NQR_line_MHz": 0.901}, "O2": {"Vzz_1e21_V_per_m2": 4.71, "asymmetry": 0.22, "isotope": "17O", "quadrupole_coupling_size_MHz": 2.91, "highest_NQR_line_MHz": 0.865}, "O3": {"Vzz_1e21_V_per_m2": 5.03, "asymmetry": 0.08, "isotope": "17O", "quadrupole_coupling_size_MHz": 3.11, "highest_NQR_line_MHz": 0.933}, "O4": {"Vzz_1e21_V_per_m2": 5.44, "asymmetry": 0.08, "isotope": "17O", "quadrupole_coupling_size_MHz": 3.36, "highest_NQR_line_MHz": 1.01}, "O5": {"Vzz_1e21_V_per_m2": 7.8, "asymmetry": 0.22, "isotope": "17O", "quadrupole_coupling_size_MHz": 4.83, "highest_NQR_line_MHz": 1.44}, "O6": {"Vzz_1e21_V_per_m2": 7.96, "asymmetry": 0.2, "isotope": "17O", "quadrupole_coupling_size_MHz": 4.92, "highest_NQR_line_MHz": 1.47}}}, "structure": {"cell": {"a": 9.8, "b": 8.974, "c": 5.265, "beta": 105.48}, "sites": [["Ca", "2a", 0, 0, 0], ["Ca", "2b", 0, 0.6004, 0.5], ["Mg", "2a", 0, 0.39, 0], ["Fe", "2b", 0, 0.2064, 0.5], ["Si", "4c", 0.2119, 0.7047, 0.0156], ["Si", "4c", 0.2136, 0.8905, 0.5183], ["O", "4c", 0.1165, 0.3897, 0.3915], ["O", "4c", 0.1186, 0.211, 0.9053], ["O", "4c", 0.1363, 0.5493, 0.9274], ["O", "4c", 0.1382, 0.0457, 0.4274], ["O", "4c", 0.1482, 0.816, 0.7516], ["O", "4c", 0.1511, 0.7797, 0.2543]], "relaxed_in": "r²SCAN+U (U = 2.5 eV on Fe)", "starting_structure": "a calculated one from the Materials Project"}, "ground_state": {"method": "r²SCAN+U", "program": "dft", "energy_above_hull_meV_per_atom": 1, "magnetic_order": "antiferromagnetic"}, "notes_on_the_results": {"notes": ["The remaining notes are on the crystal's structure and ground state.", "The electrons with a U may settle in several states, and this is the lowest that a search found in this cell."]}, "run_times": {"this_property": ["r²SCAN+U single point with electric field gradients (40 atoms, 90 k-points, spin-polarised): 61 s on 16 vCPUs (AMD EPYC)."]}}